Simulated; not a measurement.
{"formula": "Cd2Os2O7", "space_group": "Fd-3m", "property": "electric field gradients and quadrupole couplings", "method": {"name": "r²SCAN", "program": "dft", "known_error": "These runs use the DFT code's usual PAW data, as the ground state did."}, "notes": ["The gradients are for atoms at rest. Vzz is the tensor's principal value of largest size. A coupling is the size of eQVzz/h, for the isotope's tabulated quadrupole moment Q (Stone, IAEA, INDC(NDS)-0833, 2021). A site's number counts its element's sites in the structure's order.", "Spin–orbit coupling is left out, which can move the gradients at and beside Os. In our tests it moved some heavy elements' by next to nothing, and Bi's in Bi₂Se₃ by over half.", "We haven't compared a gradient at Os with measurement, so the known error doesn't cover it.", "The gradient at Os depends on how its open d shell is filled, which spin–orbit coupling, left out here, can change. In our tests on four salts of Fe with nearly degenerate d orbitals, the splittings were mostly 1.6 to 3 times too large.", "The remaining notes are on the crystal's structure and ground state.", "With spin–orbit coupling a gap in r²SCAN is usually too narrow, so it needn't be nearer the real one than the gap without.", "The magnetic orders were compared without spin–orbit coupling, which is strong on Os, and can change which is lowest.", "r²SCAN can choose the wrong magnetic order, or give one to a crystal that really has none."], "caution": "Some of these results are doubtful; see the notes after them.", "values": {"sites": {"Cd": {"Vzz_1e21_V_per_m2": -16.8, "asymmetry": 0.05}, "Os": {"Vzz_1e21_V_per_m2": -2.28, "asymmetry": 0.21, "Vzz_axis": "towards a neighbouring O", "isotope": "189Os", "quadrupole_coupling_size_MHz": 47.4, "highest_NQR_line_MHz": 23.9}, "O1": {"Vzz_1e21_V_per_m2": 0.47, "asymmetry": 0.82, "isotope": "17O", "quadrupole_coupling_size_MHz": 0.292, "highest_NQR_line_MHz": 0.08}, "O2": {"Vzz_1e21_V_per_m2": 7.55, "asymmetry": 0.59, "isotope": "17O", "quadrupole_coupling_size_MHz": 4.68, "highest_NQR_line_MHz": 1.32}}}, "structure": {"origin_choice": 2, "cell": {"a": 10.196}, "sites": [["Cd", "16c", 0, 0, 0], ["Os", "16d", 0.5, 0.5, 0.5], ["O", "8a", 0.125, 0.125, 0.125], ["O", "48f", 0.4309, 0.125, 0.125]], "relaxed_in": "r²SCAN", "starting_structure": "a calculated one from the Materials Project"}, "ground_state": {"method": "r²SCAN", "program": "dft", "energy_above_hull_meV_per_atom": 0, "magnetic_order": "antiferromagnetic"}, "notes_on_the_results": {"notes": ["By Löwdin's projections in the DFT code, Os's d orbitals hold 5.72 electrons, and dxy + dx²−y² − (dxz + dyz)/2 − dz² is −0.01, with z along the axis of Vzz. These counts move charge from anions to cations, so they compare only between sites with like neighbours, and to about 0.03 electron. A positive imbalance makes Vzz more positive, but uneven p orbitals, which aren't counted, often outweigh it.", "The gradients are those of the magnetic state, whose order, uneven filling of the orbitals or slight distortion can give a site a gradient or an asymmetry that the structure's symmetry forbids. Where it makes a site's atoms differ, the largest is given. Vzz runs from +6.33 to +7.55 at O2. An NQR line leaves out the hyperfine field of that order, which would split it.", "Where the asymmetry is near 1, Vzz's sign and axis say little.", "The remaining notes are on the crystal's structure and ground state.", "In its magnetic order, a distortion shifts atoms by up to 0.07 Å, which is averaged out in the structure that is given.", "The ground state's band edges weren't searched for again with spin–orbit coupling, so its gap with that may be too wide.", "Without a U, the gap in r²SCAN of a compound with moments on an open d shell can be several times too narrow."]}, "run_times": {"this_property": ["r²SCAN single point with electric field gradients (44 atoms, 72 k-points, spin-polarised): 2.1 min on 4 vCPUs (Intel Xeon).", "r²SCAN single point (44 atoms, 72 k-points, spin-polarised): 2.1 min on 16 vCPUs (AMD EPYC).", "Together these used 42 vCPU-minutes."]}}